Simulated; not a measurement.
{"material": "amorphous Zn₀.₇La₀.₃O₀.₈₄N₀.₂₁ on 4H-SiC", "family": "amorphous insulators on GaN and silicon carbide", "design": {"channel": "4H-SiC", "host": "Zn", "guest": "La", "share": 0.3, "nitrogen": 0.2}, "what": "one cell of amorphous Zn₀.₇La₀.₃O₀.₈₄N₀.₂₁", "formula": "La18Zn42N12O51", "method": "Quenched from the melt with the learned potential PET-MAD, which also gave the vibrations, and relaxed with its cell in r²SCAN (our DFT code). The gap with vibrations is from one snapshot, so its difference from the gap at rest is noisy. A gap is at Γ. It passes over one filled level for every 20 anions, and up to as many empty ones that are spread over fewer than ten atoms. The optical permittivity is from r²SCAN in VASP.", "check_against_measurements": {"summary": "Barriers for holes were compared with 18 photoemission values from three groups, mostly of simple oxides on GaN. A change of insulator within one group's values was 0.63 eV off, against 1.03 eV for predicting no change, but among the metal oxides alone it was hardly better than predicting no change. Barriers for electrons failed the same check (1.6 eV off, no better than no change), and oxynitrides, the interface's own dipole and the other properties are unchecked.", "properties": {"barrier for holes": {"bar": "missed, with an error in a change of 0.63 eV, where 0.5 was allowed and predicting no change gives 1.03", "least_change_taken_as_resolved": "0.65 eV"}}, "failed": {"barrier for electrons": "an error in a change of 1.63 eV, against a bar of 0.50 and 1.60 for predicting no change"}}, "known_limit": "Against 12 measured cases on GaN and SiC, ten of this method's conduction edges were within about 0.8 eV, as often high as low. MgO's was about 3 eV too low, and that of an oxide of Al and Ti 1.5 eV too high. So a change in the barrier for electrons between insulators was no better than predicting none.", "caveats": ["By our own rule, a cell is partly crystallised if its cations' strongest Bragg peak is over half a perfect crystal's. Glassy ones have 0.15 to 0.4 of it, and some lie between.", "The hybrid's gaps of these glasses can miss those of real films by about 2 eV either way. Silica's is 9.9 eV against a measured 8.9 (Afanas'ev and Stesmans, 2000), and MgO's barriers on GaN are 2.3 eV for holes and 0.1 for electrons, against a measured 1.2 and 2.8 (Supardan and colleagues, 2019)."], "quench_ps": 14.7, "partly_crystallised": false, "density_g_cm3": 5.781, "optical_permittivity_zz": 4.623, "gap_ev": {"r2scan": 1.851, "hse06": 2.772, "dielectric_dependent_pbe0": 3.221, "dielectric_dependent_pbe0_with_vibrations": 3.225}, "cations": {"La": {"anions_around": 6.444, "median_bond_angstrom": 2.505}, "Zn": {"anions_around": 3.619, "median_bond_angstrom": 1.982}}, "largest_force_left_ev_angstrom": 0.029, "structure_from_learned_potential": {"lattice_angstrom": [[12.11, 0.0, 0.0], [0.0, 12.11, 0.0], [0.0, 0.0, 12.11]], "sites_fractional": [["Zn", 0.8929, 0.85, 0.4869], ["O", 0.4804, 0.1531, 0.2296], ["Zn", 0.4497, 0.3275, 0.5645], ["O", 0.2205, 0.3873, 0.7405], ["Zn", 0.3562, 0.302, 0.7664], ["O", 0.4222, 0.9426, 0.7088], ["O", 0.4965, 0.3984, 0.797], ["La", 0.6961, 0.4924, 0.5172], ["La", 0.8902, 0.1071, 0.034], ["O", 0.4975, 0.3847, 0.0799], ["Zn", 0.934, 0.1889, 0.3101], ["O", 0.9902, 0.4015, 0.6051], ["Zn", 0.4823, 0.6801, 0.3064], ["La", 0.8291, 0.8013, 0.9812], ["O", 0.0526, 0.7013, 0.2475], ["La", 0.5657, 0.7712, 0.0842], ["O", 0.1202, 0.7595, 0.7461], ["Zn", 0.1289, 0.6955, 0.1032], ["O", 0.2472, 0.8961, 0.5084], ["La", 0.5289, 0.0065, 0.9302], ["O", 0.6624, 0.0414, 0.3298], ["O", 0.903, 0.9627, 0.8873], ["O", 0.6693, 0.8673, 0.8699], ["Zn", 0.8502, 0.3532, 0.9943], ["O", 0.8792, 0.1464, 0.6712], ["O", 0.5073, 0.7766, 0.5352], ["La", 0.1711, 0.4086, 0.9437], ["Zn", 0.5037, 0.0821, 0.6539], ["N", 0.1532, 0.0399, 0.749], ["N", 0.6463, 0.5949, 0.6958], ["O", 0.4849, 0.0199, 0.4983], ["La", 0.7844, 0.9883, 0.73], ["Zn", 0.7944, 0.3824, 0.3016], ["O", 0.4174, 0.6607, 0.1496], ["O", 0.8584, 0.5932, 0.572], ["O", 0.7174, 0.8452, 0.6205], ["La", 0.8971, 0.4978, 0.7419], ["Zn", 0.3012, 0.943, 0.0911], ["Zn", 0.5503, 0.0001, 0.207], ["N", 0.3768, 0.6432, 0.6975], ["Zn", 0.6718, 0.5583, 0.845], ["O", 0.4588, 0.9325, 0.0984], ["Zn", 0.3092, 0.4819, 0.4144], ["Zn", 0.5213, 0.4403, 0.3308], ["N", 0.9742, 0.9115, 0.6026], ["Zn", 0.2177, 0.0535, 0.2915], ["Zn", 0.4408, 0.1093, 0.3785], ["O", 0.3351, 0.5162, 0.9772], ["Zn", 0.405, 0.6553, 0.5438], ["O", 0.2918, 0.2521, 0.904], ["Zn", 0.699, 0.5418, 0.0869], ["O", 0.8684, 0.7083, 0.7941], ["Zn", 0.7712, 0.6995, 0.6559], ["Zn", 0.1368, 0.3339, 0.6151], ["O", 0.5544, 0.8209, 0.2771], ["O", 0.4929, 0.4599, 0.5154], ["O", 0.1167, 0.688, 0.5029], ["N", 0.2857, 0.1647, 0.3791], ["O", 0.2015, 0.4603, 0.5194], ["Zn", 0.7166, 0.1832, 0.3704], ["Zn", 0.4833, 0.4674, 0.9407], ["O", 0.0003, 0.318, 0.0271], ["O", 0.2495, 0.2909, 0.1199], ["Zn", 0.8751, 0.2738, 0.5719], ["O", 0.4427, 0.7828, 0.9118], ["Zn", 0.0764, 0.6825, 0.8888], ["Zn", 0.7473, 0.6641, 0.2955], ["O", 0.807, 0.1564, 0.1986], ["N", 0.7705, 0.679, 0.1323], ["O", 0.7528, 0.3647, 0.6498], ["Zn", 0.4902, 0.5299, 0.7027], ["Zn", 0.3991, 0.8882, 0.5516], ["O", 0.6257, 0.0923, 0.7529], ["La", 0.6373, 0.8798, 0.4383], ["Zn", 0.0203, 0.0771, 0.6435], ["La", 0.2782, 0.8595, 0.819], ["N", 0.3656, 0.422, 0.2811], ["O", 0.7768, 0.409, 0.1335], ["O", 0.352, 0.6457, 0.397], ["O", 0.6085, 0.5833, 0.3458], ["Zn", 0.0463, 0.0068, 0.8567], ["O", 0.9832, 0.6895, 0.0167], ["O", 0.1366, 0.5274, 0.1109], ["La", 0.5488, 0.7748, 0.741], ["Zn", 0.2235, 0.1129, 0.8823], ["O", 0.103, 0.1945, 0.5422], ["La", 0.9436, 0.5443, 0.1493], ["Zn", 0.924, 0.7976, 0.2481], ["O", 0.8535, 0.5298, 0.3314], ["N", 0.4066, 0.2099, 0.6435], ["Zn", 0.2003, 0.425, 0.2168], ["Zn", 0.0683, 0.9841, 0.1592], ["O", 0.5929, 0.5868, 0.9768], ["N", 0.0652, 0.1333, 0.2488], ["O", 0.679, 0.973, 0.0899], ["O", 0.0697, 0.5352, 0.831], ["N", 0.8446, 0.2686, 0.4122], ["O", 0.7612, 0.2221, 0.9578], ["O", 0.7774, 0.4462, 0.8872], ["O", 0.9159, 0.9242, 0.1435], ["La", 0.6316, 0.2476, 0.128], ["La", 0.2114, 0.7691, 0.3493], ["La", 0.2613, 0.0928, 0.576], ["Zn", 0.1052, 0.2167, 0.1163], ["N", 0.8147, 0.8101, 0.362], ["Zn", 0.1314, 0.2419, 0.3793], ["O", 0.3191, 0.9985, 0.9423], ["O", 0.6367, 0.331, 0.3236], ["N", 0.2057, 0.9174, 0.2118], ["O", 0.0864, 0.3887, 0.3208], ["O", 0.5283, 0.1889, 0.9696], ["La", 0.66, 0.2785, 0.8004], ["La", 0.1976, 0.575, 0.6767], ["O", 0.0862, 0.0809, 0.0046], ["Zn", 0.3946, 0.5009, 0.1416], ["La", 0.0127, 0.5222, 0.4506], ["Zn", 0.3477, 0.2606, 0.2581], ["Zn", 0.3509, 0.6743, 0.9895], ["Zn", 0.3938, 0.261, 0.0259], ["Zn", 0.9657, 0.8033, 0.7209], ["Zn", 0.1157, 0.8316, 0.5784], ["Zn", 0.7768, 0.988, 0.2206], ["O", 0.2076, 0.7499, 0.9775]]}, "structure_after_r2scan": {"lattice_angstrom": [[12.256, -0.072, -0.197], [-0.072, 12.138, 0.156], [-0.197, 0.156, 12.035]], "sites_fractional": [["Zn", 0.9033, 0.8961, 0.4711], ["O", 0.4621, 0.173, 0.169], ["Zn", 0.4459, 0.3138, 0.568], ["O", 0.2241, 0.3859, 0.7417], ["Zn", 0.3636, 0.3134, 0.7707], ["O", 0.4298, 0.9368, 0.7273], ["O", 0.5032, 0.405, 0.7942], ["La", 0.702, 0.4903, 0.5199], ["La", 0.837, 0.0637, 0.0145], ["O", 0.5065, 0.3873, 0.0671], ["Zn", 0.9152, 0.161, 0.3102], ["O", 0.9906, 0.4021, 0.6061], ["Zn", 0.4764, 0.667, 0.3054], ["La", 0.8422, 0.7759, 0.9674], ["O", 0.0429, 0.698, 0.2566], ["La", 0.5735, 0.7715, 0.0913], ["O", 0.1244, 0.7637, 0.7502], ["Zn", 0.1241, 0.7032, 0.1122], ["O", 0.2464, 0.8975, 0.5203], ["La", 0.5256, 0.0011, 0.9244], ["O", 0.6006, 0.067, 0.3346], ["O", 0.9241, 0.9375, 0.8618], ["O", 0.679, 0.8761, 0.8744], ["Zn", 0.8608, 0.3482, 0.0001], ["O", 0.8874, 0.1462, 0.6795], ["O", 0.5044, 0.7805, 0.5398], ["La", 0.1851, 0.4089, 0.9539], ["Zn", 0.5012, 0.0797, 0.6629], ["N", 0.1536, 0.0488, 0.7559], ["N", 0.6492, 0.5984, 0.684], ["O", 0.4873, 0.0142, 0.5173], ["La", 0.7849, 0.9871, 0.7198], ["Zn", 0.7981, 0.3685, 0.3094], ["O", 0.4336, 0.6479, 0.1451], ["O", 0.863, 0.5937, 0.5747], ["O", 0.7191, 0.8467, 0.6132], ["La", 0.9083, 0.5005, 0.7481], ["Zn", 0.2993, 0.9477, 0.0983], ["Zn", 0.5379, 0.0263, 0.1871], ["N", 0.3845, 0.6385, 0.6934], ["Zn", 0.6807, 0.5535, 0.8308], ["O", 0.4533, 0.9233, 0.1063], ["Zn", 0.3065, 0.4828, 0.4102], ["Zn", 0.516, 0.4229, 0.3388], ["N", 0.9811, 0.9223, 0.6018], ["Zn", 0.2077, 0.0639, 0.2868], ["Zn", 0.4537, 0.1008, 0.3834], ["O", 0.3415, 0.5217, 0.9707], ["Zn", 0.3987, 0.6636, 0.5383], ["O", 0.3079, 0.2573, 0.9132], ["Zn", 0.7261, 0.5394, 0.0591], ["O", 0.8769, 0.7062, 0.7852], ["Zn", 0.7776, 0.7036, 0.6482], ["Zn", 0.1375, 0.3389, 0.6143], ["O", 0.5692, 0.7939, 0.2832], ["O", 0.4977, 0.4439, 0.5197], ["O", 0.117, 0.6914, 0.5095], ["N", 0.3086, 0.1518, 0.3741], ["O", 0.2003, 0.4655, 0.5157], ["Zn", 0.7, 0.1795, 0.3788], ["Zn", 0.4892, 0.4836, 0.9338], ["O", 0.0089, 0.3575, 0.0433], ["O", 0.2254, 0.2934, 0.1281], ["Zn", 0.8739, 0.2733, 0.5775], ["O", 0.4429, 0.7854, 0.9154], ["Zn", 0.09, 0.678, 0.8926], ["Zn", 0.7236, 0.6127, 0.2724], ["O", 0.8007, 0.1304, 0.1951], ["N", 0.7792, 0.6759, 0.1388], ["O", 0.7607, 0.3639, 0.6589], ["Zn", 0.4977, 0.5264, 0.6807], ["Zn", 0.3978, 0.8888, 0.5668], ["O", 0.6326, 0.0919, 0.7527], ["La", 0.6284, 0.8823, 0.4346], ["Zn", 0.0242, 0.0788, 0.6483], ["La", 0.2763, 0.8673, 0.8279], ["N", 0.3641, 0.4165, 0.2815], ["O", 0.7862, 0.4047, 0.14], ["O", 0.3443, 0.6492, 0.3906], ["O", 0.5992, 0.5661, 0.3511], ["Zn", 0.0534, 0.0364, 0.8756], ["O", 0.9913, 0.672, 0.0145], ["O", 0.1554, 0.5393, 0.1187], ["La", 0.5503, 0.7668, 0.748], ["Zn", 0.2473, 0.1278, 0.8565], ["O", 0.1068, 0.2047, 0.5336], ["La", 0.9684, 0.5203, 0.1579], ["Zn", 0.893, 0.7746, 0.2372], ["O", 0.84, 0.5178, 0.3475], ["N", 0.4006, 0.2034, 0.6588], ["Zn", 0.2017, 0.4232, 0.2236], ["Zn", 0.051, 0.9815, 0.1516], ["O", 0.607, 0.5989, 0.961], ["N", 0.0601, 0.1379, 0.2637], ["O", 0.6683, 0.9779, 0.098], ["O", 0.0823, 0.5346, 0.8301], ["N", 0.8377, 0.2458, 0.4174], ["O", 0.7686, 0.2314, 0.9557], ["O", 0.7944, 0.4745, 0.9112], ["O", 0.9085, 0.9059, 0.1225], ["La", 0.6396, 0.2591, 0.1243], ["La", 0.1998, 0.7787, 0.355], ["La", 0.259, 0.0969, 0.5623], ["Zn", 0.0779, 0.2228, 0.1218], ["N", 0.8174, 0.8648, 0.349], ["Zn", 0.0905, 0.2553, 0.3764], ["O", 0.3197, 0.0098, 0.9463], ["O", 0.6349, 0.324, 0.3204], ["N", 0.1915, 0.925, 0.2075], ["O", 0.0683, 0.4058, 0.3124], ["O", 0.5485, 0.1847, 0.9508], ["La", 0.6528, 0.2739, 0.8004], ["La", 0.207, 0.5753, 0.6789], ["O", 0.0307, 0.0947, 0.0195], ["Zn", 0.403, 0.4891, 0.1379], ["La", 0.0082, 0.5356, 0.4561], ["Zn", 0.3421, 0.2538, 0.249], ["Zn", 0.3506, 0.6784, 0.0005], ["Zn", 0.4167, 0.2415, 0.0262], ["Zn", 0.9737, 0.8267, 0.7398], ["Zn", 0.1113, 0.831, 0.5854], ["Zn", 0.7789, 0.9689, 0.2304], ["O", 0.2098, 0.7557, 0.9879]]}, "run_times": ["r²SCAN and HSE06 on the channel's crystal in our DFT code (8 atoms): 8 s on 16 vCPUs (Intel Xeon).", "melt, quench and vibrations of the glass with PET-MAD, 6 runs (123 atoms): 1,294 to 2,253 s each on 4 vCPUs (Intel Xeon).", "r²SCAN relaxation of the glass in our DFT code, 6 runs (123 atoms): 204 to 698 s each on 16 vCPUs (AMD EPYC, Intel Xeon).", "levels of the glass in our DFT code, once with HSE06 and twice with dielectric-dependent PBE0, 6 runs (123 atoms): 551 to 966 s each on 16 vCPUs (AMD EPYC, Intel Xeon).", "melt and quench of the insulator on the channel with PET-MAD, 10 runs (295 atoms): 627 to 1,708 s each on 16 vCPUs (AMD EPYC, Intel Xeon).", "r²SCAN relaxation of the stack in our DFT code, 10 runs (391 atoms): 242 to 934 s each on 16 vCPUs (AMD EPYC, Intel Xeon)."]}